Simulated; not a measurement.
{"formula": "La3Pd8In", "space_group": "R3m", "property": "relaxed structure and formation energy", "method": {"name": "r²SCAN", "program": "dft", "known_error": "On alloys and other crystals with few anions or none in our tests, it missed measured formation enthalpies by 0.05 eV per atom and volumes by 1.5% on average. Its competing phases and elements may have used any of our builds. Put on one zero, their energies agreed within 0.13 meV per atom in nine of ten, but about one magnetic run in fifty ended in another state."}, "notes": ["A learned potential took the relaxation's first steps, and DFT finished it. No distortion of lower symmetry was looked for, except any that an order of spins or orbitals brings, so the crystal may be unstable against one.", "The hull is built from a list of measured and predicted phases of these elements, in the same method. Most of those were relaxed by a learned potential and then loosely by DFT, which in a few left the potential's cell as it was.", "In our tests the cohesive energies of 22 transition metals missed by 0.4 eV per atom on average, and a compound carries its elements' errors in proportion.", "The states at the Fermi level are averaged over about 0.1 eV.", "A label such as La1 counts that element's sites, in the structure's order.", "The formation energy is relative to double hcp La, fcc Pd (ferromagnetic in r²SCAN, unlike the real metal; the moments lower that metal by about 10 meV per Pd atom) and tetragonal In.", "Our list of phases has no other structure of this formula, so none was compared."], "values": {"formation_energy_eV_per_atom": -0.774, "energy_above_hull_meV_per_atom": 68, "cohesive_energy_eV_per_atom": 4.69, "band_gap_eV": 0.0, "states_at_fermi_level_per_eV_per_atom": 0.53, "unenhanced_sommerfeld_coefficient_mJ_per_K2_per_mol_of_atoms": 1.26, "density_g_per_cm3": 9.77, "volume_Å3_per_atom": 19.58, "magnetic_order": "none", "dimensions_of_bonding": 3, "is_polar": true, "nearest_neighbours_Å": {"Pd–Pd": 2.73, "Pd–In": 2.95, "La–Pd": 3.06}, "neighbours": {"La1": "12 Pd (3 at 3.08, 3 at 3.20 and 6 at 3.31 Å), 3 In at 3.24 Å and 1 La at 3.49 Å", "La2": "12 Pd (6 at 3.20, 3 at 3.23 and 3 at 3.26 Å) and 4 La (1 at 3.49 and 3 at 3.51 Å)", "La3": "12 Pd (6 at 3.06, 3 at 3.30 and 3 at 3.51 Å), 1 In at 3.35 Å and 3 La at 3.51 Å", "Pd1": "6 Pd (3 at 2.73 and 3 at 2.76 Å), 3 In at 3.18 Å and 3 La at 3.20 Å [distorted icosahedron]", "Pd2": "6 Pd (3 at 2.75 and 3 at 2.76 Å) and 6 La (3 at 3.23 and 3 at 3.30 Å) [icosahedron]", "Pd3": "6 Pd (2 at 2.74, 1 at 2.75 and 3 at 2.76 Å), 1 In at 2.95 Å and 5 La (2 at 3.20, 2 at 3.31 and 1 at 3.51 Å) [icosahedron]", "Pd4": "6 Pd (3 at 2.73, 1 at 2.76 and 2 at 2.77 Å), 4 La (2 at 3.06, 1 at 3.08 and 1 at 3.26 Å) and 2 In at 3.40 Å [icosahedron]", "In": "12 Pd (3 at 2.95, 3 at 3.18 and 6 at 3.40 Å) and 4 La (3 at 3.24 and 1 at 3.35 Å)"}, "lowest_mixture_of_other_formulas": [{"formula": "La4Pd12In", "space_group": "Im-3m", "share_of_atoms": 0.866, "formation_energy_eV_per_atom": -0.834, "structure_is_from": "Alexandria"}, {"formula": "LaPdIn", "space_group": "P-62m", "share_of_atoms": 0.097, "formation_energy_eV_per_atom": -0.886, "structure_is_from": "OQMD"}, {"formula": "La3Pd5", "space_group": "Fdd2", "share_of_atoms": 0.037, "formation_energy_eV_per_atom": -0.879, "structure_is_by_analogy": true}], "energy_above_that_mixture_meV_per_atom": 68}, "structure": {"cell": {"a": 5.497, "c": 26.931}, "sites": [["La", "3a", 0, 0, 0], ["La", "3a", 0, 0, 0.1295], ["La", "3a", 0, 0, 0.5184], ["Pd", "3a", 0, 0, 0.3181], ["Pd", "3a", 0, 0, 0.8185], ["Pd", "9b", 0.1661, 0.8339, 0.402], ["Pd", "9b", 0.1677, 0.8323, 0.902], ["In", "3a", 0, 0, 0.6429]], "relaxed_in": "r²SCAN", "before_relaxation": {"source": "a calculated one from the Alexandria database", "space_group": "R3m", "cell": {"a": 5.532, "c": 27.085}, "sites": [["La", "3a", 0, 0, 0], ["La", "3a", 0, 0, 0.1294], ["La", "3a", 0, 0, 0.5159], ["Pd", "3a", 0, 0, 0.318], ["Pd", "3a", 0, 0, 0.8181], ["Pd", "9b", 0.1663, 0.8337, 0.4017], ["Pd", "9b", 0.1676, 0.8324, 0.9015], ["In", "3a", 0, 0, 0.6401]]}}, "notes_on_the_results": {"notes": ["No lower state came from starting with parallel or opposed spins."]}, "run_times": {"relaxation_and_ground_state": ["The learned potential PET-MAD, first guess at the structure, which DFT may not use (12 atoms): 13 s on 4 vCPUs (AMD EPYC).", "r²SCAN single point, 9 runs (12 atoms): from 22 s (32 k-points, spin-polarised) to 66 s (500 k-points) on 4 vCPUs (Intel Xeon), summing to 5.9 min.", "r²SCAN single point, 2 runs (24 atoms, 98 k-points, spin-polarised, light settings): 32 to 48 s each on 16 vCPUs (Intel Xeon).", "r²SCAN relaxation (12 atoms, 196 k-points, 5 steps): 53 s on 16 vCPUs (Intel Xeon).", "r²SCAN single point with band energies (12 atoms, 196 k-points, bands at 98 k-points): 20 s on 16 vCPUs (Intel Xeon).", "Together these used 65 vCPU-minutes."]}}